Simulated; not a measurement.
{"formula": "MnSnO3", "space_group": "R3c", "property": "surface energy and band edges", "of": {"face": "(1 0 -1 1)", "terminations": ["half a plane of Sn, with O at 0.56 Å and Mn at 0.97 Å beneath it as cut", "half a plane of Sn, with O at 0.53 Å and O at 0.95 Å beneath it as cut"]}, "method": {"name": "r²SCAN+U (U = 1.7 eV on Mn) on a slab, with HSE06 for the band edges that are marked so", "program": "dft"}, "notes": ["The cut leaves half of one plane on each side, and a face that ends in a whole plane can have very different values.", "The cut breaks 11.3 Mn–O (2.11 to 2.35 Å) and 11.3 Sn–O (2.04 to 2.11 Å) bonds per nm², for the two new faces together.", "The slab's two sides differ, so its energy and stress are their means, and any pair of numbers is in the order of the terminations.", "With a U, the d or f electrons at a face may have several states, and no other was sought.", "The slab is bare and stoichiometric. A learned potential (PET-OMat) chose its cut and starting positions, from which r²SCAN+U relaxed it, with its middle held.", "The values leave out spin–orbit coupling.", "The remaining notes are on the crystal's structure and ground state.", "In our tests on oxides of divalent Mn or Ni, the gap in r²SCAN with a U was mostly too narrow, by up to 1.8 eV.", "r²SCAN+U can choose the wrong magnetic order, or give one to a crystal that really has none."], "caution": "Some of these results are doubtful; see the notes after them.", "values": {"mean_surface_energy_J_per_m2": null, "ionisation_energy_eV": null, "electron_affinity_eV": null}, "structure": {"cell": {"a": 5.393, "c": 14.071}, "sites": [["Mn", "6a", 0, 0, 0], ["Sn", "6a", 0, 0, 0.2186], ["O", "18b", 0.0497, 0.3544, 0.2885]], "relaxed_in": "r²SCAN+U (U = 1.7 eV on Mn)", "starting_structure": "a calculated one from the Materials Cloud three-dimensional crystals database, as copied in the data set Massive Atomic Diversity", "slab": {"atoms": 100, "thickness_A": 22.2, "surface_cell": {"a": 5.63, "b": 9.48, "gamma": 92.8}}}, "ground_state": {"method": "r²SCAN+U", "program": "dft", "energy_above_hull_meV_per_atom": 14, "magnetic_order": "antiferromagnetic"}, "notes_on_the_results": {"notes": ["The slab, or the cell that it's set against, may not have kept the crystal's state of spins and orbitals, since the slab has under a quarter of that cell's gap. So its figures are unreliable, and none is given as a value.", "The remaining notes are on the crystal's structure and ground state.", "Another structure of this formula, a measured one (COD 1004021) in space group R-3, lies 12 meV per atom below the crystal."], "on_the_method": {"known_error": "None applies, since it gives no value."}}, "run_times": {"this_property": ["The learned potential PET-OMat, first guess at the structure, which DFT may not use (10 atoms): 12 s on 4 vCPUs (AMD EPYC).", "The learned potential PET-OMat, screening and relaxations of candidate slabs, 4 runs (at most 96 atoms): from 69 s (1 face) to 3.9 min (13 faces) on 16 vCPUs, summing to 8.5 min.", "r²SCAN+U single point, 28 runs (spin-polarised): from 19 s (20 atoms, 72 k-points) to 21 min (100 atoms, 60 k-points, cell with vacuum) on 16 vCPUs (AMD EPYC), summing to 1.7 h.", "r²SCAN+U single point, 6 runs (10 atoms, spin-polarised): from 25 s (96 k-points) to 62 s (288 k-points) on 4 vCPUs, summing to 3.8 min.", "r²SCAN+U relaxation in a fixed cell, 11 runs (spin-polarised, cell with vacuum): from 30 s (50 atoms, 6 k-points, 7 steps) to 14 min (100 atoms, 28 k-points, 7 steps) on 16 vCPUs (AMD EPYC), summing to 37 min.", "r²SCAN+U single point with band energies, 2 runs (spin-polarised, cell with vacuum): 4.3 min (80 atoms, 15 k-points, bands at 22 k-points) and 8.9 min (50 atoms, 121 k-points, bands at 38 k-points) on 16 vCPUs (AMD EPYC).", "r²SCAN+U single point with band energies (10 atoms, 4×4×4 k-mesh, bands at 1 k-point, spin-polarised): 11 s on 4 vCPUs (Intel Xeon).", "HSE06 single point with band energies (10 atoms, 4×4×4 k-mesh, bands at 1 k-point, spin-polarised): 26 s on 16 vCPUs (AMD EPYC).", "HSE06 single point, 4 runs (spin-polarised, cell with vacuum): from 2.6 min (30 atoms, 16 k-points) to 13 min (60 atoms, 12 k-points) on 16 vCPUs (AMD EPYC), summing to 22 min.", "Together these used 49 vCPU-hours.", "These runs were for 5 cuts of its faces together."]}}